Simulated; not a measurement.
{"formula": "NaLi2In6", "space_group": "Immm", "property": "Bader charges", "method": {"name": "r²SCAN, with Bader's analysis of the density", "program": "our DFT code", "known_error": "In our tests on over 100 crystals, our DFT code's and VASP's mean charges of an element differed by 0.01 e in the median, and by about 0.3 e at most, in perchlorates, where our DFT code's match a calculation with all the electrons."}, "notes": ["Sites are numbered by element in the order of the structure's list, and are given only where an element's atoms differ by 0.05 e or more.", "A Bader charge is not an oxidation state: in a salt it's usually smaller, and in an alloy it also counts how the atoms share the space.", "Our own script averages the atoms' charges, and gives any maximum of the density on a bond between two like atoms of a non-metal or metalloid to those atoms.", "Electrons between the atoms, as in an electride, count as an atom's unless the density has a maximum there."], "structure": {"cell": {"a": 3.592, "b": 8.392, "c": 14.338}, "sites": [["Na", "2a", 0, 0, 0], ["Li", "4j", 0.5, 0, 0.3616], ["In", "4h", 0, 0.1702, 0.5], ["In", "8l", 0, 0.3261, 0.321]], "relaxed_in": "r²SCAN", "starting_structure": "a calculated one from the Alexandria database"}, "values": {"mean_charges_e": {"Na": 0.81, "Li": 0.88, "In": -0.43}, "charges_of_unlike_sites_e": {"In1": -0.61, "In2": -0.34}, "mean_basin_volumes_Å3": {"Na": 9.9, "Li": 4.2, "In": 33.0}}, "ground_state": {"method": "r²SCAN", "program": "our DFT code", "energy_above_hull_meV_per_atom": 19, "magnetic_order": "none"}, "run_times": {"this_property": ["Our DFT code, r²SCAN single point with Bader charges (9 atoms, 480 k-points): 28 s on 4 vCPUs (Intel Xeon)."]}}